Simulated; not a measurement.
{"formula": "Cu2SiS3", "space_group": "Imm2", "property": "piezoelectric response", "method": {"name": "r²SCAN, from the Berry phases and stresses of strained cells, the Born charges and the vibrations at Γ, at 0 K", "program": "dft", "known_error": "In our tests of r²SCAN on three crystals like wurtzite, d₃₃ was 2 to 20% from the measured one, and a soft crystal's coefficients, or those whose electrons' and atoms' parts largely cancel, can be much further off."}, "notes": ["The coefficients are the independent ones of one domain, in Voigt's notation, with x along a and y in the plane of a and b. e is for a held strain, and d for a free crystal. Both change sign in the inverted crystal.", "The remaining notes are on the crystal's structure and ground state.", "r²SCAN puts Cu's and Ag's filled d levels too high, so such a compound's gap is typically 0.6 to 1.1 eV too narrow, and can close."], "caution": "Some of these results are doubtful; see the notes after them.", "structure": {"cell": {"a": 3.634, "b": 10.918, "c": 5.274}, "sites": [["Cu", "4d", 0, 0.3368, 0], ["Si", "2a", 0, 0, 0.032], ["S", "2b", 0, 0.5, 0.2756], ["S", "4d", 0, 0.1629, 0.242]], "relaxed_in": "r²SCAN", "starting_structure": "a calculated one from the Open Quantum Materials Database"}, "values": {"largest_longitudinal_e_C_per_m2": 0.27, "largest_longitudinal_d_pC_per_N": 2.2, "largest_shear_d_pC_per_N": 4.1, "size_of_hydrostatic_d_pC_per_N": 1.7, "largest_longitudinal_g_mV_m_per_N": 20.8, "largest_thickness_coupling_k2_percent": 0.4, "largest_shear_thickness_coupling_k2_percent": 0.6, "largest_clamped_film_e31f_C_per_m2": 0.24, "largest_harvesting_figure_GPa": 0.7, "e_C_per_m2": {"e15": 0.2, "e24": 0.09, "e31": 0.27, "e32": 0.12, "e33": 0.05}, "d_pC_per_N": {"d15": 3.8, "d24": 1.6, "d31": 2.6, "d32": 0.7, "d33": -1.6}, "elastic_constants_GPa": {"C11": 138, "C12": 45.3, "C13": 76.3, "C22": 158, "C23": 70.6, "C33": 122, "C44": 54.1, "C55": 51.8, "C66": 24.5}}, "ground_state": {"method": "r²SCAN", "program": "dft", "energy_above_hull_meV_per_atom": 17, "magnetic_order": "none"}, "notes_on_the_results": {"notes": ["The longitudinal e is largest in size along (x, y, z) = (0.80, 0.00, 0.60), at +0.27 C/m². Of that, +0.83 comes from the electrons with the atoms held, and −0.56 from the atoms' shifts.", "A plate's most nearly longitudinal thickness vibration has a coupling k² of up to 0.4%, with the plate's normal along (x, y, z) = (0.77, 0.00, 0.63). Along it, the static permittivity with the cell held is 11.4, and the stiffness against stretching is 156 GPa. A shear thickness vibration's k² is up to 0.6%, with the normal along a. Its motion is along (x, y, z) = (0.00, 0.00, 1.00), with an e of 0.20 C/m² in size and a stiffness at zero field of 51.8 GPa. The static permittivity along that normal is 13.0.", "In a film that its substrate holds in the plane, the transverse coefficient e₃₁,f, which is the charge on its faces for a stretch in the plane, is up to 0.24 C/m² in size, with the film's normal along c. With that normal, e₃₁,f is +0.24 C/m² for a stretch along (x, y, z) = (1.00, 0.00, 0.00), against +0.09 for one across that. Of the +0.24, +0.74 comes from the electrons with the atoms held, and −0.50 from the atoms' shifts. The harvesting figure e₃₁,f²/ε is up to 0.70 GPa, with the normal along c, where the film's relative permittivity is 9.1.", "In size, the largest longitudinal d is 2.2 pC/N, along (x, y, z) = (0.86, 0.00, 0.52). The largest voltage coefficient g of a plate with electrodes on its faces, which is d over the free crystal's permittivity, both along its normal, is 20.8 mV m/N, along (x, y, z) = (0.84, 0.00, 0.54). The largest shear coefficient of any cut is 4.1 pC/N in size, with the field along (x, y, z) = (0.50, 0.00, 0.86), and the shear in a plane that contains the field. The hydrostatic coefficient, which is the polarisation that an equal pressure on all sides gives, is 1.7 pC/N in size. For a field along the polar axis, in whichever sense gives the larger result, the least of the three principal strain coefficients is −1.6 pC/N.", "The electrons' and the atoms' parts largely cancel, so e and the figures that follow from it are rough.", "The remaining notes are on the crystal's structure and ground state.", "Another structure of this formula, one from the Materials Project in space group Cc, lies 11 meV per atom below the crystal."]}, "run_times": {"this_property": ["r²SCAN DFPT Γ-point phonons, permittivity and Born charges with their ground state (6 atoms, 360 k-points, further k-points of its own for the field's response): 25 s on 16 vCPUs (AMD EPYC).", "r²SCAN single point with Berry-phase polarisation, 7 runs (6 atoms, 13×13×13 k-mesh): 12 to 42 s each on 16 vCPUs, summing to 2.6 min.", "Together these used 49 vCPU-minutes."]}}